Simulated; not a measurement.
{"material": "amorphous Ge₃₀Te₇₀", "family": "selector and phase-change alloys", "design": {"base": "Te", "second": "Ge", "second_percent": 30, "third": null, "third_percent": 0, "fourth": null, "fourth_percent": 0}, "nominal_atomic_percent": {"Ge": 30.0, "Te": 70.0}, "method": "One cell of this glass, which learned potentials quenched from the melt and DFT then relaxed. One cell's values scatter about the glass's. The melts were cooled under a load, which was chosen to bring six trial glasses near their measured densities. So fast a quench leaves more disorder than a real glass has, and the composition may really crystallise or unmix. VASP then calculated the cells in r²SCAN+rVV10 at one k-point, without spin. A cell counts as relaxed if no force is over 0.15 eV/Å. A learned potential proposes how the ions follow a strain or a field, and directions in which it slides are pinned. That can leave one cell's modulus a fifth too high. The moduli are Voigt's averages, an upper bound. Neighbours are counted within 0.4 Å of the sum of their covalent radii but not across four-membered rings, and their means are over the atoms. The mean bond length averages each kind of bond's median. The formation energy is from the elements' crystals and molecules, whose runs had their own cutoff and k-meshes, with no correction. The electrons' responses are plain r²SCAN's. The spectrum is of independent electrons on a finer mesh, with the empty bands raised by HSE06's shift. Tauc's line is fitted where α is 100,000 to 400,000 per cm. The index is at 1550 nm, from that spectrum alone. The index leaves out the defects' absorption, below the Tauc gap or under 0.25 eV in r²SCAN. A nearly gapless cell's index can be a fifth from the others'.", "check_against_measurements": {"summary": "Against measurements on chalcogenide films and glasses, this method's mean error, and its root-mean-square error in a change, were: density 3% low and 4% (32 cases, and 1 with no value); Young's modulus 14% low and 20% (32 cases); index 7% high and 11% (18 cases); dielectric constant κ 4% high and 24% (8 cases, and 2 with no value); Tauc gap 22% low and 29% (27 cases). Over amorphous materials of all sorts, they were 1% high and 2% for 50 bond lengths, and 1% high and 13% for 53 coordination numbers. Between like materials the Tauc gap did no better than predicting no change. There were too few cases to judge dielectric constant κ. No formation energy or thermal conductivity was compared.", "properties": {"density": {"bar": "met", "least_change_taken_as_resolved": "10%"}, "Young's modulus": {"bar": "missed, with an error in a change of 20%, against a bar of 13% and 44% for predicting no change", "least_change_taken_as_resolved": "22%"}, "refractive index": {"bar": "missed, with an error in a change of 11%, against a bar of 3.5% and 22% for predicting no change", "least_change_taken_as_resolved": "13%"}, "mean bond length": {"bar": "missed, with an error in a change of 2.7% among films, against a bar of 2% and 22% for predicting no change", "least_change_taken_as_resolved": "4%"}, "mean coordination number": {"bar": "missed, with an error in a change of 13% (15% among films), against a bar of 10% and 69% for predicting no change", "least_change_taken_as_resolved": "17%"}}, "failed": {"Tauc gap, between like materials": "an error in a change of 29%, against a bar of 9% and 24% for predicting no change"}}, "atoms_in_the_cell": {"Ge": 30, "Te": 70}, "density_g_per_cm3": 5.351, "youngs_modulus_gpa": 21.444, "mean_coordination": 2.68, "mean_bond_length_angstrom": 2.674, "formation_energy_ev_per_atom": 0.057, "refractive_index": 4.403, "tauc_gap_ev": 0.641, "bulk_modulus_gpa": 16.702, "shear_modulus_gpa": 8.337, "electronic_dielectric_constant": 15.268, "hse06_gap_between_levels_at_gamma_ev": 0.77, "failures": [], "structure_from_the_learned_potential": {"cubic_cell_side_angstrom": 15.096, "positions_angstrom": {"Ge": [[11.967, 12.38, 5.274], [2.818, 4.292, 12.064], [7.785, 4.673, 8.1], [14.587, 9.783, 8.622], [0.954, 12.448, 8.972], [9.863, 5.388, 13.941], [11.752, 11.539, 9.582], [12.024, 0.174, 0.32], [10.982, 8.353, 11.885], [7.26, 14.225, 1.932], [5.632, 8.84, 13.744], [3.221, 0.731, 10.884], [10.952, 3.785, 7.114], [2.984, 7.587, 1.995], [3.075, 2.063, 14.475], [8.937, 7.3, 0.07], [11.75, 14.986, 11.816], [8.984, 14.22, 9.273], [10.82, 1.628, 3.997], [3.944, 11.168, 0.087], [2.885, 9.818, 7.481], [4.591, 4.13, 6.088], [9.884, 3.489, 0.422], [1.877, 0.822, 2.956], [9.371, 5.317, 9.959], [1.378, 11.947, 5.156], [6.524, 8.529, 2.702], [9.364, 5.198, 3.554], [9.509, 12.156, 4.331], [1.745, 4.744, 3.534]], "Te": [[4.588, 7.902, 7.205], [5.746, 13.345, 3.838], [3.68, 12.052, 6.409], [2.091, 4.971, 6.101], [4.669, 11.499, 12.499], [4.962, 1.705, 5.206], [12.968, 10.211, 3.892], [9.275, 9.391, 13.642], [13.324, 1.959, 12.077], [0.669, 9.505, 6.049], [11.639, 4.106, 9.561], [0.761, 14.023, 1.55], [7.971, 14.014, 5.412], [1.979, 2.874, 10.08], [2.325, 15.015, 13.207], [0.178, 2.798, 2.775], [12.98, 13.944, 9.619], [14.885, 13.872, 5.722], [9.399, 11.912, 10.569], [6.437, 14.436, 8.72], [9.258, 12.561, 1.732], [3.041, 14.237, 8.872], [10.924, 6.15, 5.808], [12.965, 10.116, 11.426], [8.675, 2.584, 6.875], [14.55, 7.054, 8.738], [5.83, 1.124, 11.002], [12.126, 6.089, 12.837], [5.757, 14.565, 14.912], [0.487, 7.016, 2.852], [13.927, 6.71, 0.387], [7.961, 6.759, 6.532], [10.722, 14.502, 7.347], [3.968, 5.101, 2.147], [11.521, 3.814, 2.428], [6.115, 5.704, 4.547], [11.851, 10.38, 7.226], [3.992, 9.19, 3.719], [8.151, 4.648, 12.15], [2.973, 8.607, 14.621], [13.979, 1.756, 14.754], [8.145, 9.968, 4.961], [12.403, 14.863, 2.866], [9.423, 0.832, 11.142], [9.775, 1.114, 14.56], [5.289, 4.304, 8.623], [2.154, 10.187, 9.95], [8.066, 1.416, 3.096], [14.248, 9.366, 15.012], [5.014, 3.25, 13.133], [2.149, 11.857, 2.583], [12.212, 10.664, 1.247], [5.713, 8.362, 9.648], [2.363, 0.431, 5.517], [6.02, 11.124, 9.058], [6.4, 6.675, 0.394], [11.953, 13.22, 13.766], [6.5, 10.437, 0.708], [7.473, 3.613, 1.385], [9.695, 7.87, 9.652], [0.216, 6.863, 11.351], [1.388, 4.074, 14.257], [13.722, 5.241, 5.396], [2.99, 6.735, 11.178], [9.969, 7.6, 2.403], [15.02, 12.975, 11.375], [8.424, 10.75, 7.66], [4.1, 1.651, 1.792], [6.987, 12.867, 13.057], [13.016, 2.619, 6.018]]}}, "structure_relaxed_by_dft": {"cubic_cell_side_angstrom": 15.107, "positions_angstrom": {"Ge": [[12.026, 12.103, 5.359], [2.855, 4.166, 12.06], [7.772, 4.503, 8.135], [14.535, 9.593, 8.618], [0.939, 12.416, 9.042], [9.873, 5.374, 13.921], [11.696, 11.429, 9.604], [11.991, 0.282, 0.283], [10.928, 8.347, 11.86], [7.405, 14.245, 1.934], [5.672, 8.982, 13.689], [3.205, 0.6, 10.971], [11.047, 4.052, 7.017], [3.029, 7.694, 1.871], [3.009, 2.0, 14.674], [8.91, 7.3, 15.101], [11.799, 14.984, 11.765], [9.014, 14.2, 9.242], [10.872, 1.72, 3.995], [3.872, 11.369, 15.105], [2.744, 9.643, 7.485], [4.628, 4.032, 6.026], [9.86, 3.546, 0.483], [1.82, 0.835, 3.04], [9.309, 5.155, 10.015], [1.374, 11.875, 5.123], [6.514, 8.526, 2.528], [9.237, 5.289, 3.592], [9.613, 11.973, 4.271], [1.752, 4.779, 3.468]], "Te": [[4.64, 7.885, 7.407], [5.897, 13.398, 3.874], [3.645, 11.898, 6.483], [2.15, 4.919, 6.047], [4.738, 11.511, 12.433], [4.992, 1.595, 5.176], [12.984, 9.905, 3.956], [9.337, 9.44, 13.681], [13.154, 2.079, 12.069], [0.589, 9.403, 5.958], [11.66, 4.156, 9.518], [0.757, 14.043, 1.586], [8.199, 13.946, 5.362], [2.009, 2.75, 10.06], [2.272, 14.984, 13.321], [0.108, 2.827, 2.773], [13.035, 13.767, 9.644], [14.839, 13.822, 5.593], [9.271, 11.8, 10.473], [6.586, 14.764, 8.546], [9.393, 12.532, 1.674], [3.165, 13.962, 9.062], [10.778, 6.454, 5.828], [12.97, 10.037, 11.438], [8.883, 2.663, 6.691], [14.647, 6.855, 8.739], [5.817, 1.192, 11.071], [12.125, 6.165, 12.861], [5.82, 14.673, 14.981], [0.559, 7.094, 2.768], [13.961, 6.774, 0.365], [7.852, 6.74, 6.738], [10.866, 14.363, 7.447], [3.993, 5.198, 2.101], [11.477, 3.916, 2.485], [6.1, 5.795, 4.592], [11.667, 10.161, 7.294], [4.021, 9.247, 3.653], [8.154, 4.43, 12.218], [2.977, 8.781, 14.524], [13.891, 1.918, 14.726], [8.044, 9.909, 4.887], [12.437, 14.972, 2.813], [9.438, 0.762, 11.136], [9.685, 1.171, 14.634], [5.286, 3.92, 8.585], [1.938, 10.036, 9.948], [8.157, 1.436, 3.152], [14.476, 9.441, 0.056], [4.983, 3.081, 13.265], [2.284, 11.917, 2.573], [12.525, 10.875, 1.394], [5.512, 8.842, 9.812], [2.244, 0.3, 5.568], [5.982, 11.5, 8.968], [6.39, 6.609, 0.197], [11.997, 13.31, 13.777], [6.447, 10.576, 0.683], [7.462, 3.729, 1.524], [9.444, 7.731, 9.767], [0.308, 6.718, 11.393], [1.412, 4.081, 14.247], [13.627, 5.813, 5.245], [3.064, 6.613, 11.241], [9.912, 7.658, 2.332], [15.057, 12.819, 11.494], [8.346, 10.727, 7.59], [4.093, 1.74, 2.047], [6.985, 13.072, 13.038], [13.19, 3.123, 5.859]]}}, "run_times": ["melt and quench on a learned NEP in LAMMPS, and an anneal on PET-MAD-S 1.6, 6 runs (100 atoms): 1,001 to 1,338 s each on 4 vCPUs (AMD EPYC).", "r²SCAN+rVV10 relaxation in VASP, 6 runs (100 atoms): 772 to 3,093 s each on 16 vCPUs (AMD EPYC, Intel Xeon).", "r²SCAN response to a field in VASP, with no result, 3 runs: 117 to 7,318 s each on 16 vCPUs (AMD EPYC, Intel Xeon).", "r²SCAN+rVV10 elastic constants in VASP, 6 runs (100 atoms): 783 to 1,484 s each on 16 vCPUs (AMD EPYC, Intel Xeon).", "HSE06 levels in VASP, 4 runs (100 atoms): 168 to 351 s each on 16 vCPUs (AMD EPYC, Intel Xeon).", "r²SCAN optical spectrum in VASP, 4 runs (100 atoms): 658 to 923 s each on 16 vCPUs (AMD EPYC).", "r²SCAN response to a field in VASP (100 atoms): 2,633 s on 16 vCPUs (AMD EPYC).", "r²SCAN+rVV10 force constants in VASP (100 atoms): 912 s on 16 vCPUs (AMD EPYC)."]}